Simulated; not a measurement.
{"formula": "Cr2CoNi3", "space_group": "P2/c", "property": "magnetic ground state among collinear orders", "method": {"name": "r²SCAN", "program": "dft", "known_error": "On metals of V to Ni other than oxides and halides in our tests, it told rightly whether a magnet has a net moment or is an antiferromagnet in 82 of 96, made strong magnets' net moments 14% too large on average, and gave moments to 13 of 22 that have no magnetic order. Its competing phases and elements may have used any of our builds. Put on one zero, their energies agreed within 0.13 meV per atom in nine of ten, but about one magnetic run in fifty ended in another state."}, "notes": ["The moments are spins alone, and a site's is that within a sphere whose radius is about 0.4 of its atom's shortest bond.", "A label such as Cr1 counts that element's sites, in the structure's order.", "r²SCAN puts the magnetic metals Cr, Fe and Co too low in energy beside many of their compounds, so one that has been made can seem unstable, most of all where that element is among its competing phases.", "Plain r²SCAN's moments in the antiferromagnetic metals that we tested were about right where the measured ones are large, but 1 to 2 μB too high where those are about 2 μB or less. Plain r²SCAN also gives moments, small or large, to many metals that have no magnetic order.", "r²SCAN's large moments on Cr made several metals' volumes over 5% too large in our tests."], "caution": "Some of these results are doubtful; see the notes after them.", "values": {"magnetic_order": "antiferromagnetic", "kind_of_order_is_decided_in_this_method": true, "net_moment_μB_per_formula_unit": 0.0, "site_moments_μB": {"Cr1": [2.46, -2.46], "Cr2": [2.52, -2.52], "Co": [1.77, -1.77], "Ni1": [0.09, -0.09], "Ni2": [0.43, -0.43], "Ni3": [0.07, -0.07]}, "list_of_orders": [{"order": "the ground state's order (spins opposed in all of the Co–Cr1 pairs at 2.46 Å, all of the Co–Cr2 pairs at 2.46 Å, none of the Co–Cr1 pairs at 2.56 Å and half of the Co–Co pairs at 4.42 Å)", "energy_meV_per_magnetic_atom": -120}, {"order": "spins opposed in half of the Co–Cr1 pairs at 2.46 Å, half of the Co–Cr2 pairs at 2.46 Å, all of the Co–Cr1 pairs at 2.56 Å and 3/4 of the Co–Co pairs at 4.42 Å (1.2 μB on Co)", "energy_meV_per_magnetic_atom": -81}, {"order": "spins opposed in none of the Co–Cr1 pairs at 2.46 Å, all of the Co–Cr2 pairs at 2.46 Å, all of the Co–Cr1 pairs at 2.56 Å and half of the Co–Co pairs at 4.42 Å (1.4 μB on Co)", "energy_meV_per_magnetic_atom": -72}, {"order": "Co opposed to Cr (spins opposed in all of the Co–Cr1 pairs at 2.46 Å, all of the Co–Cr2 pairs at 2.46 Å, all of the Co–Cr1 pairs at 2.56 Å and none of the Co–Co pairs at 4.42 Å)", "energy_meV_per_magnetic_atom": 0}]}, "structure": {"cell": {"a": 4.362, "b": 7.546, "c": 4.397, "beta": 110.03}, "sites": [["Cr", "2e", 0, 0.0912, 0.25], ["Cr", "2f", 0.5, 0.5921, 0.25], ["Co", "2e", 0, 0.746, 0.25], ["Ni", "2e", 0, 0.4185, 0.25], ["Ni", "2f", 0.5, 0.2491, 0.25], ["Ni", "2f", 0.5, 0.9203, 0.25]], "relaxed_in": "r²SCAN", "starting_structure": "a calculated one from the Alexandria database"}, "ground_state": {"method": "r²SCAN", "program": "dft", "energy_above_hull_meV_per_atom": 107}, "notes_on_the_results": {"notes": ["By their coarse meshes of k-points, the list's energies can be several meV off.", "Spins are opposed in all of the Co–Cr2 pairs at 2.47 Å and in all of the Co–Cr1 pairs at 2.52 Å. The spins form alternating (1 0 −1) layers, 1.8 Å apart.", "This is the lowest state found from 47 collinear starts. The list's distances and energies, per Cr or Co atom, are from rougher runs with fewer k-points, on the structure relaxed from parallel spins. With the two compared states relaxed and with the full k-points, this state lies 135 meV per Cr or Co atom below the state that parallel spins led to. Some spins of a parallel start turned over by themselves, so there is no relaxed parallel state to compare with. The list leaves out further states, from −70 up."]}}